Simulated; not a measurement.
{"formula": "MnPd12Bi3", "space_group": "P4/mmm", "property": "relaxed structure and formation energy", "method": {"name": "r²SCAN", "program": "dft", "known_error": "On magnetic metals in our tests, it missed measured formation enthalpies by 0.08 eV per atom and volumes by 2% on average. Its competing phases and elements may have used any of our builds. Put on one zero, their energies agreed within 0.13 meV per atom in nine of ten, but about one magnetic run in fifty ended in another state."}, "notes": ["A learned potential took the relaxation's first steps, and DFT finished it. No distortion of lower symmetry was looked for, except any that an order of spins or orbitals brings, so the crystal may be unstable against one.", "The hull is built from a list of measured and predicted phases of these elements, in the same method. Most of those were relaxed by a learned potential and then loosely by DFT, which in a few left the potential's cell as it was.", "In our tests the cohesive energies of 22 transition metals missed by 0.4 eV per atom on average, and a compound carries its elements' errors in proportion.", "Without spin–orbit coupling, which lowers free atoms of Tl, Pb, Bi and Po, the cohesive energy is too high.", "The states at the Fermi level are averaged over about 0.1 eV.", "A label such as Pd1 counts that element's sites, in the structure's order.", "The formation energy is relative to antiferromagnetic δ-Mn (lower in r²SCAN than its usual form), fcc Pd (ferromagnetic in r²SCAN, unlike the real metal; the moments lower that metal by about 10 meV per Pd atom) and rhombohedral Bi.", "Our list of phases has no other structure of this formula, so none was compared.", "r²SCAN can give a metal moments that are too large, or that the real one lacks, and can choose the wrong order."], "caution": "Some of these results are doubtful; see the notes after them.", "structure": {"cell": {"a": 4.06, "c": 16.155}, "sites": [["Mn", "1a", 0, 0, 0], ["Pd", "1c", 0.5, 0.5, 0], ["Pd", "1d", 0.5, 0.5, 0.5], ["Pd", "2h", 0.5, 0.5, 0.2491], ["Pd", "4i", 0, 0.5, 0.116], ["Pd", "4i", 0, 0.5, 0.3726], ["Bi", "1b", 0, 0, 0.5], ["Bi", "2g", 0, 0, 0.2374]], "relaxed_in": "r²SCAN", "before_relaxation": {"source": "a calculated one from the Alexandria database", "space_group": "P4/mmm", "cell": {"a": 4.092, "c": 16.29}, "sites": [["Mn", "1a", 0, 0, 0], ["Pd", "1c", 0.5, 0.5, 0], ["Pd", "1d", 0.5, 0.5, 0.5], ["Pd", "2h", 0.5, 0.5, 0.2483], ["Pd", "4i", 0, 0.5, 0.1154], ["Pd", "4i", 0, 0.5, 0.3722], ["Bi", "1b", 0, 0, 0.5], ["Bi", "2g", 0, 0, 0.2374]]}}, "values": {"formation_energy_eV_per_atom": -0.273, "energy_above_hull_meV_per_atom": 4, "cohesive_energy_eV_per_atom": 3.98, "band_gap_eV": 0.0, "states_at_fermi_level_per_eV_per_atom": 0.25, "unenhanced_sommerfeld_coefficient_mJ_per_K2_per_mol_of_atoms": 0.59, "density_g_per_cm3": 12.22, "volume_Å3_per_atom": 16.64, "magnetic_order": "antiferromagnetic", "kind_of_order_is_decided_in_this_method": false, "net_moment_μB_per_formula_unit": 0.0, "formation_energy_with_spin_orbit_eV_per_atom": -0.231, "band_gap_with_spin_orbit_eV": 0.0, "states_at_fermi_level_with_spin_orbit_per_eV_per_atom": null, "dimensions_of_bonding": 3, "is_polar": false, "nearest_neighbours_Å": {"Mn–Pd": 2.76, "Pd–Pd": 2.76, "Pd–Bi": 2.82}, "neighbours": {"Mn": "12 Pd (8 at 2.76 and 4 at 2.87 Å) [cuboctahedron]", "Pd1": "8 Pd at 2.76 Å and 4 Mn at 2.87 Å [cuboctahedron]", "Pd2 and Pd3": "4 Bi at 2.87 to 2.88 Å and 8 Pd at 2.85 to 2.96 Å [cuboctahedron]", "Pd4": "2 Mn at 2.76 Å, 8 Pd (2 at 2.76, 4 at 2.87 and 2 at 2.96 Å) and 2 Bi at 2.82 Å [cuboctahedron]", "Pd5": "8 Pd (2 at 2.85, 4 at 2.87 and 2 at 2.89 Å) and 4 Bi (2 at 2.89 and 2 at 2.98 Å) [cuboctahedron]", "Bi1 and Bi2": "12 Pd at 2.82 to 2.98 Å [cuboctahedron]"}, "shortest_distances_of_other_pairs_Å": {"Mn–Bi": 3.83}, "lowest_mixture_of_other_formulas": [{"formula": "MnPd9Bi2", "space_group": "P4/mmm", "share_of_atoms": 0.75, "formation_energy_eV_per_atom": -0.29, "structure_is_from": "Alexandria"}, {"formula": "Pd3Bi", "space_group": "Pmma", "share_of_atoms": 0.25, "formation_energy_eV_per_atom": -0.239, "structure_is_from": "the Materials Project"}], "energy_above_that_mixture_meV_per_atom": 4}, "notes_on_the_results": {"notes": ["The values with spin–orbit coupling rest on a further run, with no atom moved and the spins started along c. All the others leave it out. In our tests on four compounds of Pb, formation energies lay 0.12 eV per atom below measured enthalpies on average without the coupling, and 0.03 below with it. Its states at the Fermi level have no value with spin–orbit coupling, since the further runs, on their own k-points, don't agree well enough with the ground state.", "The relaxed crystal is itself among the listed phases, one from Alexandria.", "The magnetic order is undecided, since the lowest states are too close to rank with confidence."]}, "run_times": {"relaxation_and_ground_state": ["The learned potential PET-OMat, first guess at the structure, which DFT may not use (16 atoms): 10 s on 4 vCPUs (Intel Xeon).", "r²SCAN single point, 5 runs (spin-polarised): from 10 s (16 atoms, 32 k-points) to 1.8 min (32 atoms, 98 k-points, light settings) on 4 vCPUs, summing to 4.3 min.", "r²SCAN single point, 7 runs (spin-polarised): from 19 s (16 atoms, 256 k-points, light settings) to 3.4 min (64 atoms, 50 k-points, light settings) on 16 vCPUs, summing to 9.2 min.", "r²SCAN single point (16 atoms, 768 k-points, spin-polarised): 4 s on one H100 GPU.", "r²SCAN relaxation (16 atoms, 243 k-points, spin-polarised, 5 steps): 41 s on 4 vCPUs (AMD EPYC 9R45).", "r²SCAN single point with band energies (32 atoms, 512 k-points, bands at 77 k-points, spin-polarised): 2.1 min on 16 vCPUs (AMD EPYC).", "r²SCAN single point with density of states (32 atoms, 49 k-points, 392-point k-mesh for the density of states, spin-polarised): 50 s on 16 vCPUs (AMD EPYC).", "r²SCAN+SOC single point with density of states (32 atoms, 49 k-points, 392-point k-mesh for the density of states): 55 min on 16 vCPUs (Intel Xeon).", "Together these used 18 vCPU-hours and 4 s of an H100."]}}